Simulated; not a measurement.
{"formula": "Ca2Ni3CuSi2", "space_group": "P3m1", "property": "surface energy and work function", "of": {"face": "(0 0 0 1)", "terminations": ["Ca, with Ni at 2.04 Å beneath it as cut", "Cu, with Si at 0.57 Å beneath it as cut"]}, "method": {"name": "r²SCAN on a slab", "program": "dft", "known_error": "In our r²SCAN tests, work functions were 0.2 eV too low on average and up to 0.7 (37 faces of 16 crystals), and five elements' mean surface energies within 21% of measurement; compounds' are untested."}, "notes": ["The slab has no spin, so any moment that Ni would take up at the face is left out.", "The surface stress is rough: in our test on one face of a metal, it went from 0.8 to 1.9 N/m with the mesh and the thickness.", "The slab's two sides differ, so its energy and stress are their means, and any pair of numbers is in the order of the terminations.", "The slab is bare and stoichiometric. A learned potential (PET-OMat) chose its cut and starting positions, from which r²SCAN relaxed it, with its middle held. A reconstruction may have been missed, and no other thickness was tried."], "values": {"mean_surface_energy_J_per_m2": 1.05, "work_function_eV": [3.3, 4.78], "mean_tensile_surface_stress_averaged_over_directions_N_per_m": 0.5, "outer_atoms_move_out_from_slab_middle_A": [{"Ca": -0.15}, {"Cu": -0.04}]}, "structure": {"cell": {"a": 3.986, "c": 9.865}, "sites": [["Ca", "1a", 0, 0, 0], ["Ca", "1b", "1/3", "2/3", 0.4948], ["Ni", "1a", 0, 0, 0.2825], ["Ni", "1a", 0, 0, 0.7111], ["Ni", "1b", "1/3", "2/3", 0.2065], ["Cu", "1b", "1/3", "2/3", 0.7901], ["Si", "1c", "2/3", "1/3", 0.2447], ["Si", "1c", "2/3", "1/3", 0.7321]], "relaxed_in": "r²SCAN", "starting_structure": "a calculated one from the Open Quantum Materials Database", "slab": {"atoms": 16, "thickness_A": 19.7, "surface_cell": {"a": 3.99, "b": 3.99, "gamma": 120.0}}}, "ground_state": {"method": "r²SCAN", "program": "dft", "energy_above_hull_meV_per_atom": 6, "magnetic_order": "none"}, "notes_on_the_results": {"notes": ["The cut breaks 21.8 Ca–Cu (3.10 Å) and 7.3 Ca–Ni (2.85 Å) bonds per nm², besides 21.8 Ca–Si (3.50 Å) contacts, for the two new faces together."]}, "run_times": {"this_property": ["The learned potential PET-OMat, first guess at the structure, which DFT may not use (8 atoms): 9 s on 4 vCPUs (AMD EPYC).", "The learned potential PET-OMat, screening and relaxations of candidate slabs, 3 runs (at most 112 atoms): from 61 s (1 face) to 4.0 min (13 faces) on 16 vCPUs (AMD EPYC), summing to 6.2 min.", "r²SCAN relaxation in a fixed cell, 6 runs (cell with vacuum): from 14 s (16 atoms, 100 k-points, 4 steps) to 2.8 min (64 atoms, 20 k-points, 5 steps) on 16 vCPUs (AMD EPYC), summing to 8.8 min.", "r²SCAN single point, 11 runs: from 13 s (16 atoms, 196 k-points, cell with vacuum) to 4.6 min (48 atoms, 42 k-points, cell with vacuum) on 16 vCPUs, summing to 19 min.", "r²SCAN single point (8 atoms, 1,372 k-points): 46 s on 4 vCPUs (Intel Xeon).", "Together these used 9.0 vCPU-hours.", "These runs were for 6 cuts of its faces together."]}}